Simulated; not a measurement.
{"formula": "Ca2IrC", "space_group": "P4/mmm", "property": "relaxed structure and formation energy", "method": {"name": "r²SCAN", "program": "dft", "known_error": "On alloys and other crystals with few anions or none in our tests, it missed measured formation enthalpies by 0.05 eV per atom and volumes by 1.5% on average. Its competing phases and elements may have used any of our builds. Put on one zero, their energies agreed within 0.13 meV per atom in nine of ten, but about one magnetic run in fifty ended in another state."}, "notes": ["A learned potential took the relaxation's first steps, and DFT finished it. No distortion of lower symmetry was looked for, except any that an order of spins or orbitals brings, so the crystal may be unstable against one.", "The values with spin–orbit coupling rest on a further run, with no atom moved and the spins started along c. All the others leave it out.", "The hull is built from a list of measured and predicted phases of these elements, in the same method. Most of those were relaxed by a learned potential and then loosely by DFT, which in a few left the potential's cell as it was.", "In our tests the cohesive energies of 22 transition metals missed by 0.4 eV per atom on average, and a compound carries its elements' errors in proportion.", "The states at the Fermi level are averaged over about 0.1 eV.", "The formation energy is relative to fcc Ca, fcc Ir and graphite.", "Our list of phases has no other structure of this formula, so none was compared."], "caution": "Some of these results are doubtful; see the notes after them.", "structure": {"cell": {"a": 5.111, "c": 3.817}, "sites": [["Ca", "2e", 0, 0.5, 0.5], ["Ir", "1a", 0, 0, 0], ["C", "1b", 0, 0, 0.5]], "relaxed_in": "r²SCAN", "before_relaxation": {"source": "a calculated one from the Alexandria database", "space_group": "P4/mmm", "cell": {"a": 5.126, "c": 3.852}, "sites": [["Ca", "2e", 0, 0.5, 0.5], ["Ir", "1a", 0, 0, 0], ["C", "1b", 0, 0, 0.5]]}}, "values": {"formation_energy_eV_per_atom": -0.324, "energy_above_hull_meV_per_atom": 49, "cohesive_energy_eV_per_atom": 5.05, "band_gap_eV": 0.0, "states_at_fermi_level_per_eV_per_atom": 0.44, "unenhanced_sommerfeld_coefficient_mJ_per_K2_per_mol_of_atoms": 1.04, "density_g_per_cm3": 4.74, "volume_Å3_per_atom": 24.93, "magnetic_order": "ferromagnetic", "kind_of_order_is_decided_in_this_method": false, "net_moment_μB_per_formula_unit": 0.4, "formation_energy_with_spin_orbit_eV_per_atom": -0.318, "band_gap_with_spin_orbit_eV": 0.0, "states_at_fermi_level_with_spin_orbit_per_eV_per_atom": 0.45, "dimensions_of_bonding": 3, "is_polar": false, "nearest_neighbours_Å": {"Ir–C": 1.91, "Ca–C": 2.56}, "neighbours": {"Ca": "2 C at 2.56 Å (180° apart) and 4 Ir at 3.19 Å", "Ir": "2 C at 1.91 Å (180° apart) and 8 Ca at 3.19 Å", "C": "2 Ir at 1.91 Å (180° apart) and 4 Ca at 2.56 Å [CIr₂Ca₄ octahedron]"}, "shortest_distances_of_other_pairs_Å": {"Ca–Ca": 3.61, "Ir–Ir": 3.82}, "lowest_mixture_of_other_formulas": [{"formula": "Ca3Ir2C", "space_group": "C2/c", "share_of_atoms": 0.682, "formation_energy_eV_per_atom": -0.41, "structure_is_from": "Alexandria"}, {"formula": "Ca2C3", "space_group": "C2/m", "share_of_atoms": 0.227, "formation_energy_eV_per_atom": -0.28, "structure_is_from": "our own calculations"}, {"formula": "Ca3Ir", "space_group": "Pnma", "share_of_atoms": 0.091, "formation_energy_eV_per_atom": -0.327, "structure_is_from": "Alexandria"}], "energy_above_that_mixture_meV_per_atom": 49}, "notes_on_the_results": {"notes": ["The magnetic order is undecided, since no order with opposed spins was tried. DFT often gives a metal weak moments that the real one lacks, so this one's may not be real."]}, "run_times": {"relaxation_and_ground_state": ["The learned potential PET-MAD, first guess at the structure, which DFT may not use (4 atoms): 10 s on 4 vCPUs (Intel Xeon).", "r²SCAN single point, 4 runs (4 atoms): from 6 s (300 k-points, light settings) to 11 s (300 k-points, spin-polarised, light settings) on 4 vCPUs (Intel Xeon), summing to 38 s.", "r²SCAN relaxation, 2 runs (4 atoms, 350 k-points, 4 steps): 14 s and 20 s (spin-polarised) on 4 vCPUs (Intel Xeon).", "r²SCAN relaxation, 2 runs (4 atoms, 1,944 k-points): 8 s (5 steps) and 16 s (spin-polarised, 3 steps) on 16 vCPUs.", "r²SCAN single point with band energies (4 atoms, 1,944 k-points, bands at 213 k-points, spin-polarised): 23 s on 16 vCPUs (Intel Xeon).", "r²SCAN single point with density of states (4 atoms, 1,458 k-points, spin-polarised): 30 s on 4 vCPUs (Intel Xeon).", "r²SCAN+SOC single point with density of states (4 atoms, 1,458 k-points): 42 s on 16 vCPUs (Intel Xeon).", "Together these used 31 vCPU-minutes."]}}